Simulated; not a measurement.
{"formula": "ZnO", "space_group": "P6_3mc", "property": "lattice thermal conductivity", "of": {"temperature_K": 300}, "method": {"name": "the phonons' Boltzmann equation with three-phonon, four-phonon and isotope scattering, and wave-like tunnelling between branches, on forces from r²SCAN", "program": "The DFT code, phono3py 4.13 and FourPhonon 1.3, with our own scripts for the force constants", "known_error": "In our test of r²SCAN near 300 K on 44 crystals that are bonded in three dimensions, it lay typically 13% above single crystals' measured values and 50% above polycrystals', and one in ten was off by a factor of 2."}, "notes": ["The conductivity is a mean over directions, for the perfect lattice as it is at 0 K, whether or not that survives to this temperature.", "The force constants were fitted to the forces in 84 randomly displaced supercells, with Born charges found by perturbation theory with r²SCAN.", "The strongest bonds set the cubic forces' share, which says little of a loosely held atom.", "The carriers' medians are weighted by the heat that each mode carries, and that of the free path needn't be the product of the other two. These medians follow whichever modes still carry the heat, so more scattering can raise them.", "Branches are counted from the lowest at each wavevector.", "The phonons' mesh has 507 wavevectors, and a listed mode's share of the heat is that of all its equivalent wavevectors together. The modes nearest Γ also stand for the longer waves that the mesh misses, so their shares, and those of the lowest frequencies, depend on the mesh.", "Tunnelling between branches is in the conductivity, and is left out of the shares of the heat and of the medians.", "The grains' walls are taken to scatter every phonon. The values by axis within one grain have the bulk crystal's tunnelling.", "An element's sites are numbered in the order in which the structure lists them.", "Wavevectors q are in the reciprocal axes of the conventional cell.", "The remaining notes are on the crystal's structure and ground state.", "A crystal with this formula and space group has been made, but this one began from another, predicted structure, and needn't have the same arrangement of atoms.", "The gap of an oxide of Zn, Cd, In or tetravalent Sn in r²SCAN is often half the real one."], "values": {"conductivity_W_per_m_K": 32, "conductivity_by_axis_W_per_m_K": {"a": 34, "b": 34, "c": 28}, "isotopically_pure_conductivity_W_per_m_K": 35, "conductivity_in_100_nm_grains_W_per_m_K": 17, "conductivity_by_axis_within_one_100_nm_grain_W_per_m_K": {"a": 19, "b": 19, "c": 13}, "frequency_below_which_heat_is_carried_in_100_nm_grains_cm-1": {"50%": 106, "90%": 204}, "percent_of_heat_by_the_lowest_three_branches_in_100_nm_grains": 19, "lattice_thermal_diffusivity_mm2_per_s": 11, "isochoric_heat_capacity_MJ_per_m3_K": 2.81, "heat_carriers": {"median_free_path_nm": 78, "median_speed_km_per_s": 2.7, "median_lifetime_ps": 31, "percent_of_heat_capacity_that_carries_half_the_heat": 2.7}, "frequency_below_which_heat_is_carried_cm-1": {"50%": 81, "90%": 168}, "percent_of_heat_by_frequency_cm-1": {"0 to 50": 19, "50 to 75": 28, "75 to 100": 16, "100 to 125": 13, "125 to 150": 9, "150 to 175": 6, "175 to 200": 2, "200 to 225": 2, "over 225": 4}, "percent_of_heat_by_branch": {"1": 8, "2": 9, "3": 7, "4": 8, "5": 12, "6": 8, "7 to 48": 48}, "modes_that_carry_the_most_heat": [{"branch": 6, "at": "q = (1/13, 0, 1/3)", "equivalent_wavevectors": 12, "frequency_cm-1": 61, "speed_km_per_s": 4.7, "lifetime_ps": 82, "percent_of_heat": 5.2}, {"branch": 5, "at": "q = (0, 0, 1/3)", "equivalent_wavevectors": 2, "frequency_cm-1": 35, "speed_km_per_s": 6.5, "lifetime_ps": 290, "percent_of_heat": 4.1}, {"branch": 5, "at": "q = (1/13, 0, 0)", "equivalent_wavevectors": 6, "frequency_cm-1": 52, "speed_km_per_s": 4.3, "lifetime_ps": 110, "percent_of_heat": 3.7}, {"branch": 11, "at": "q = (1/13, 0, 1/3)", "equivalent_wavevectors": 12, "frequency_cm-1": 81, "speed_km_per_s": 5.4, "lifetime_ps": 41, "percent_of_heat": 2.3}, {"branch": 1, "at": "q = (1/13, 0, 1/3)", "equivalent_wavevectors": 12, "frequency_cm-1": 26, "speed_km_per_s": 3.0, "lifetime_ps": 85, "percent_of_heat": 2.2}, {"branch": 4, "at": "q = (1/13, 0, 1/3)", "equivalent_wavevectors": 12, "frequency_cm-1": 44, "speed_km_per_s": 3.5, "lifetime_ps": 78, "percent_of_heat": 1.9}, {"branch": 8, "at": "q = (1/13, 0, 1/3)", "equivalent_wavevectors": 12, "frequency_cm-1": 69, "speed_km_per_s": 4.3, "lifetime_ps": 53, "percent_of_heat": 1.8}, {"branch": 2, "at": "q = (1/13, 0, 1/3)", "equivalent_wavevectors": 12, "frequency_cm-1": 27, "speed_km_per_s": 2.5, "lifetime_ps": 100, "percent_of_heat": 1.7}], "heat_capacity_weighted_anharmonic_linewidth_percent_of_frequency": 0.73, "cubic_forces_at_classical_thermal_displacements_percent_of_harmonic": 22, "four_phonon_percent_of_heat_carrying_phonons_scattering": 13, "tunnelling_percent_of_conductivity": 2}, "measured": ["Measured on ZnO (wurtzite, P63mc): thermal conductivity 60 W/(m K) (300 K).", "Measured on ZnO (wurtzite, P63mc): thermal conductivity 60 W/(m K) (in the basal plane).", "Measured on ZnO (wurtzite, P63mc): thermal conductivity 69 W/(m K) (along c).", "Measured on ZnO (wurtzite, P63mc): thermal conductivity 0.54 W/(cm K) (300 K).", "Measured on ZnO (hexagonal, P63mc): thermal conductivity 54 W/(m K) (300 K, mean over crystal axes)."], "structure": {"cell": {"a": 3.223, "c": 20.989}, "sites": [["Zn", "2a", 0, 0, 0], ["Zn", "2b", "1/3", "2/3", 0.1251], ["Zn", "2b", "1/3", "2/3", 0.3749], ["Zn", "2b", "1/3", "2/3", 0.7501], ["O", "2a", 0, 0, 0.094], ["O", "2b", "1/3", "2/3", 0.2191], ["O", "2b", "1/3", "2/3", 0.469], ["O", "2b", "1/3", "2/3", 0.8439]], "relaxed_in": "r²SCAN", "starting_structure": "a calculated one from the Open Quantum Materials Database"}, "ground_state": {"method": "r²SCAN", "program": "dft", "energy_above_hull_meV_per_atom": 7, "magnetic_order": "none"}, "notes_on_the_results": {"notes": ["The conductivity would be 15% higher without four-phonon scattering, and 2% lower in the relaxation-time approximation.", "Our own correction for the longest sound waves, which phono3py's mesh samples poorly, gives 7% of the conductivity.", "Tunnelling isn't calculated again for the mean values without four-phonon scattering, with one isotope of each element and in grains, but is held at 0.74 W/(m K).", "By the fitted force constants, the lowest optical mode at Γ is 38 cm⁻¹, moving the atoms mostly perpendicular to c, with 81% of its kinetic energy on Zn (38% on Zn4 and 30% on Zn3) and 19% on O; and the lowest mode of the waves that double the cell, at A, is 20 cm⁻¹, moving the atoms mostly perpendicular to c, with 81% of its kinetic energy on Zn (20% on Zn4 and 20% on Zn1) and 19% on O. Under 40 cm⁻¹ the fit can be off by tens of cm⁻¹, and can hide a weak instability.", "A separate calculation of its harmonic spectrum, by frozen waves, found no imaginary mode at its own wavevectors.", "The remaining notes are on the crystal's structure and ground state.", "The crystal lies 7 meV per atom above another structure of this formula, a measured one (COD 2300450) in space group P6_3mc too but with its atoms arranged differently."]}, "run_times": {"this_property": ["Drawing of randomly displaced supercells: 2 s on 4 vCPUs (AMD EPYC).", "r²SCAN single point, 72 runs: from 10 s (64 atoms, 10 k-points) to 40 s (80 atoms, 24 k-points) on 16 vCPUs (AMD EPYC), summing to 18 min.", "r²SCAN single point, 16 runs (48 atoms): from 24 s to 34 s (both of those: 10 k-points) on 4 vCPUs (AMD EPYC), summing to 8.2 min.", "r²SCAN DFPT permittivity and Born charges with their ground state (16 atoms, 200 k-points, further k-points of its own for the field's response): 43 s on 16 vCPUs (AMD EPYC).", "phono3py and FourPhonon, phonon Boltzmann transport with three-phonon scattering and randomly sampled four-phonon processes, after a fit of force constants to given forces (16 atoms, 507 three-phonon q-points): 4.3 min on 16 vCPUs (AMD EPYC).", "Together these used 6.8 vCPU-hours."]}}